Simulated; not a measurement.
{"material": "amorphous Ge₄₀As₂₁Te₃₉", "nominal_atomic_percent": {"As": 21.0, "Ge": 40.0, "Te": 39.0}, "how_its_cells_were_made": "A learned potential (a NEP) cooled 6 melts of about 100 atoms (starting temperature 1200 K) at 0.7 K/ps, under 0.3 GPa, and another, PET-MAD, annealed them. VASP, in r²SCAN+rVV10 without spin, then relaxed each glass's atoms and volume at 0 K. The melts were cooled under a load, which was chosen to bring six trial glasses near their measured densities. So fast a quench leaves more disorder than a real glass has, and the composition may really crystallise or unmix.", "cell": "Number 6 of 6. One cell's values scatter about the glass's.", "atoms_in_the_cell": {"As": 22, "Ge": 41, "Te": 40}, "structure": {"method": "A learned potential's quench, last relaxed in r²SCAN+rVV10 by our DFT code.", "cubic_cell_side_angstrom": 14.319, "positions_angstrom": {"As": [[13.39, 11.29, 13.96], [13.23, 3.79, 7.58], [1.96, 11.48, 10.77], [1.32, 5.75, 2.02], [13.45, 10.38, 8.14], [6.09, 4.72, 3.57], [7.54, 7.81, 14.26], [0.15, 6.28, 12.69], [2.89, 11.44, 0.45], [11.81, 8.02, 0.48], [1.92, 8.96, 10.94], [0.72, 12.5, 1.08], [0.94, 14.25, 13.64], [4.15, 6.01, 4.51], [4.54, 8.02, 8.99], [9.17, 12.71, 5.27], [1.54, 10.79, 4.69], [7.05, 4.79, 9.2], [2.58, 4.31, 3.56], [12.39, 5.72, 14.05], [0.29, 8.76, 12.83], [5.0, 11.48, 9.59]], "Ge": [[9.8, 7.9, 13.3], [5.35, 13.73, 10.61], [0.86, 13.15, 4.95], [2.33, 2.58, 9.21], [7.8, 13.08, 0.97], [7.72, 2.41, 0.77], [13.39, 4.79, 1.82], [7.2, 10.91, 8.43], [2.97, 2.62, 6.76], [13.09, 0.9, 14.3], [11.62, 1.93, 7.31], [12.38, 13.86, 6.94], [4.4, 4.66, 6.61], [6.92, 6.43, 12.31], [0.01, 12.52, 12.04], [4.21, 0.81, 5.42], [10.51, 0.54, 11.7], [4.3, 2.3, 12.45], [1.34, 11.38, 8.33], [2.08, 9.1, 0.27], [11.7, 7.58, 7.66], [8.12, 6.93, 8.47], [6.92, 13.78, 12.68], [8.33, 0.6, 5.75], [6.44, 1.26, 4.11], [0.26, 8.38, 9.15], [13.54, 7.53, 5.92], [11.08, 7.93, 2.86], [7.4, 5.93, 1.65], [6.58, 10.09, 0.49], [2.06, 5.51, 14.02], [8.24, 9.06, 9.83], [3.12, 10.53, 6.68], [3.73, 11.52, 2.96], [7.72, 9.94, 3.75], [10.44, 12.22, 7.31], [4.74, 5.61, 8.87], [6.97, 11.51, 5.72], [13.71, 9.97, 5.59], [8.21, 0.76, 8.24], [6.15, 8.29, 10.87]], "Te": [[5.82, 4.55, 13.77], [9.1, 10.7, 1.49], [9.95, 5.84, 6.97], [10.05, 2.3, 9.42], [12.29, 5.83, 4.1], [9.89, 9.93, 11.66], [1.41, 6.93, 7.23], [14.11, 2.67, 9.77], [9.44, 5.77, 11.79], [6.25, 8.17, 6.97], [12.7, 13.68, 4.3], [10.12, 9.59, 6.96], [10.2, 2.37, 5.19], [12.55, 6.98, 10.03], [5.82, 1.38, 8.94], [8.6, 7.37, 3.73], [3.02, 4.74, 10.55], [8.92, 12.84, 9.48], [2.06, 2.91, 13.92], [13.31, 2.22, 2.31], [5.31, 9.15, 2.82], [11.53, 13.12, 0.26], [6.96, 3.97, 6.63], [4.91, 0.28, 14.23], [11.96, 2.58, 12.75], [0.67, 13.86, 7.56], [5.18, 10.38, 12.06], [12.55, 13.23, 10.38], [2.46, 0.28, 3.48], [9.41, 0.62, 1.94], [0.56, 3.04, 5.67], [1.21, 8.28, 2.67], [6.22, 12.93, 3.24], [8.0, 1.94, 12.38], [2.8, 0.42, 10.73], [3.94, 7.27, 14.08], [4.48, 3.29, 2.05], [11.96, 10.34, 3.6], [4.39, 12.95, 6.91], [9.48, 4.41, 1.38]]}}, "density": {"method": "The volume that VASP's r²SCAN+rVV10 gave after the learned potential's quench.", "known_error": "It was about 4% under the measured density in 32 chalcogenide glasses and films.", "g_per_cm3": 5.5}, "thermal_conductivity": {"method": "Calculated by the harmonic theory of Allen and Feldman, in r²SCAN+rVV10 without spin, by our plane-wave PAW DFT code. That relaxed the cell's atoms again at its volume, to 0.003 eV/Å, and found its force constants by perturbation theory, at 300 eV and Γ. They were interpolated to 4×4×4 wavevectors. The long-ranged forces of the Born charges are left out in this cell, where the filled and empty levels at that k-point, which may be a defect's, lie within 0.5 eV, and the levels there are smeared by 0.05 eV. A mode's diffusivity sums its couplings to the others by the heat flux, and we gave that sum's delta function a Gaussian's standard deviation of 0.36 meV, which is four spacings of the lower half of the modes. The modes have Bose–Einstein statistics, and the structure is frozen at every temperature. Anharmonicity, the long free paths of sound waves, any electrons' heat and a film's interfaces are left out.", "known_error": "It usually reads low, and it failed its check on changes. For about 35 chalcogenide glasses and films at room temperature, it gave a median of about 0.75 of the measured value, and 0.6 to 1.15 for eight in ten. Most bulk selenides read about 0.7, as did Ge₂Sb₂Te₅, the best-measured film, while one laboratory's films and two Te-rich glasses mostly read high. It followed the changes among bulk Ge–Ga–Se glasses, but among like tellurides it did worse than assuming none. Other temperatures are unchecked, and many such glasses soften or crystallise below 600 K.", "at_300_k_w_per_m_k": 0.166, "along_x_y_and_z_at_300_k_w_per_m_k": [0.172, 0.162, 0.164], "by_temperature_w_per_m_k": {"100 K": 0.152, "150 K": 0.16, "200 K": 0.163, "250 K": 0.165, "300 K": 0.166, "400 K": 0.167, "500 K": 0.167, "600 K": 0.167}}, "run_times": ["r²SCAN+rVV10 relaxation, perturbation theory and Allen–Feldman sums in our DFT code (103 atoms): 1,002 s on 16 vCPUs (AMD EPYC)."]}